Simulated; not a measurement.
{"formula": "Sr2NiWO6", "space_group": "I4/m", "property": "surface energy and band edges", "of": {"face": "(1 0 0)", "termination": "O, with O at 0.41 Å beneath it as cut"}, "method": {"name": "r²SCAN+U (U = 2.4 eV on Ni and 3 eV on W) on a slab, with HSE06 for the band edges that are marked so", "program": "dft", "known_error": "Magnets with a gap are untested, and on ten faces of other crystals ionisation energies were on average 0.8 eV too low in r²SCAN and 0.4 eV off in HSE06, and up to 1.7 and 1.1 too low. No slab in those tests had a U."}, "notes": ["The slab was started in the crystal's magnetic order, and no other was tried at the face.", "The band edges are the crystal's own, and leave out the face's states in the gap.", "The moments are sizes, for each element's outermost atoms, however deep those lie. Each is within a sphere whose radius is about 0.4 of its atom's shortest bond, so a change in that bond at the face changes the value by that alone.", "The cut isn't flat, but goes round some atoms.", "The cut breaks 27.1 Sr–O (2.60 to 3.01 Å) and 9.0 Ni–O (2.06 Å) bonds per nm², for the two new faces together.", "With a U, the d or f electrons at a face may have several states, and no other was sought.", "The slab is bare and stoichiometric. A learned potential (PET-OMat) chose its cut and starting positions, from which r²SCAN+U relaxed it, with its middle held. A reconstruction may have been missed.", "The values leave out spin–orbit coupling.", "The remaining notes are on the crystal's structure and ground state.", "In our tests on oxides of divalent Mn or Ni, the gap in r²SCAN with a U was mostly too narrow, by up to 1.8 eV.", "r²SCAN+U can choose the wrong magnetic order, or give one to a crystal that really has none."], "caution": "Some of these results are doubtful; see the notes after them.", "values": {"surface_energy_J_per_m2": 1.19, "ionisation_energy_eV": 6.47, "electron_affinity_eV": 2.98, "ionisation_energy_hse06_eV": 7.11, "electron_affinity_hse06_eV": 2.75, "gap_at_face_eV": 2.4, "filled_surface_states_above_valence_top_eV": 0.46, "empty_surface_states_below_conduction_bottom_eV": 0.63, "tensile_surface_stress_averaged_over_directions_N_per_m": 0.4, "outer_atoms_move_out_from_slab_middle_A": {"O": -0.19}, "moment_within_spheres_of_topmost_atoms_μB": {"Ni": 1.6}, "their_moment_within_spheres_in_the_crystal_μB": {"Ni": 1.71}}, "structure": {"cell": {"a": 5.555, "c": 7.967}, "sites": [["Sr", "4d", 0, 0.5, 0.25], ["Ni", "2a", 0, 0, 0], ["W", "2b", 0, 0, 0.5], ["O", "4e", 0, 0, 0.2591], ["O", "8h", 0.2221, 0.2961, 0]], "relaxed_in": "r²SCAN+U (U = 2.4 eV on Ni and 3 eV on W)", "starting_structure": "a measured one from the Crystallography Open Database", "slab": {"atoms": 120, "thickness_A": 16.7, "surface_cell": {"a": 9.71, "b": 9.71, "gamma": 110.2}}}, "ground_state": {"method": "r²SCAN+U", "program": "dft", "energy_above_hull_meV_per_atom": 0, "magnetic_order": "antiferromagnetic"}, "notes_on_the_results": {"notes": ["The surface stress isn't converged with thickness: a thinner slab gives 0.0 N/m."]}, "run_times": {"this_property": ["The learned potential PET-OMat, first guess at the structure, which DFT may not use (20 atoms): 10 s on 4 vCPUs (AMD EPYC).", "The learned potential PET-OMat, screening and relaxations of candidate slabs, 4 runs: from 78 s (at most 96 atoms, 1 face) to 5.3 min (at most 96 atoms, 11 faces) on 16 vCPUs (AMD EPYC), summing to 12 min.", "r²SCAN+U relaxation in a fixed cell (80 atoms, 4 k-points, spin-polarised, cell with vacuum, 7 steps): 7 s on one H100 GPU.", "r²SCAN+U relaxation in a fixed cell, 2 runs (6 k-points, spin-polarised, cell with vacuum): 84 s (60 atoms, 6 steps) and 86 s (80 atoms, 7 steps) on 16 vCPUs (AMD EPYC).", "r²SCAN+U single point, 2 runs (80 atoms, spin-polarised, cell with vacuum): 5 s (9 k-points) and 6 s (12 k-points) on one H100 GPU.", "r²SCAN+U single point (20 atoms, 81 k-points, spin-polarised): 10 s on 16 vCPUs (AMD EPYC).", "r²SCAN+U single point, 3 runs (spin-polarised): from 40 s (20 atoms, 56 k-points) to 10 min (60 atoms, 8 k-points, cell with vacuum) on 4 vCPUs, summing to 12 min.", "r²SCAN+U relaxation in a fixed cell, 5 runs (spin-polarised, cell with vacuum): from 45 s (60 atoms, 6 k-points, 7 steps) to 5.4 min (120 atoms, 4 k-points, 8 steps) on 16 vCPUs, summing to 14 min.", "r²SCAN+U single point, 10 runs (spin-polarised, cell with vacuum): from 28 s (60 atoms, 6 k-points) to 6.0 min (120 atoms, 12 k-points) on 16 vCPUs, summing to 20 min.", "r²SCAN+U single point with band energies, 5 runs (spin-polarised): from 14 s (20 atoms, 32 k-points, bands at 1 k-point) to 11 min (100 atoms, 8 k-points, bands at 22 k-points, cell with vacuum) on 16 vCPUs, summing to 23 min.", "r²SCAN+U single point with band energies (20 atoms, 24 k-points, bands at 1 k-point, spin-polarised): 39 s on 4 vCPUs (Intel Xeon).", "HSE06 single point with band energies (20 atoms, 24 k-points, bands at 2 k-points, spin-polarised): 66 s on 16 vCPUs (AMD EPYC).", "HSE06 single point, 4 runs (spin-polarised, cell with vacuum): from 3.0 min to 8.1 min (both of those: 60 atoms, 6 k-points) on 16 vCPUs, summing to 20 min.", "Together these used 26 vCPU-hours and 17 s of an H100.", "These runs were for 4 cuts of its faces together."]}}